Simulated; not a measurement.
{"formula": "La5As4S", "space_group": "Immm", "property": "plasma frequency and Fermi velocity", "method": {"name": "r²SCAN+rVV10", "program": "The DFT code and BoltzTraP2 26.3.1", "known_error": "In our tests on 28 metals, its plasma frequencies missed the measured ones by 13% in the median and were mostly too high, most of all in the magnets Fe and FeSn, at 1.7 and 2.6 times the measured."}, "notes": ["BoltzTraP2 interpolated the bands from 346 irreducible k-points. The sums over the Fermi surface are at 300 K, without spin–orbit coupling. The plasma frequency is Drude's, unscreened. All electrons are taken to have one mean free path λ, which isn't calculated. Correlations that make electrons heavier are left out."], "values": {"plasma_frequency_eV": 2.94, "rms_fermi_velocity_1e5_m_per_s": 6.36, "resistivity_times_mean_free_path_1e-16_ohm_m2": 37.6, "lowest_plasma_frequency_eV": 2.77, "highest_plasma_frequency_eV": 3.07, "resistivity_times_mean_free_path_along_best_axis_1e-16_ohm_m2": 33.8, "resistivity_times_mean_free_path_along_worst_axis_1e-16_ohm_m2": 43.1}, "structure": {"cell": {"a": 4.33, "b": 6.116, "c": 21.602}, "sites": [["La", "2a", 0, 0, 0], ["La", "4i", 0, 0, 0.2004], ["La", "4i", 0, 0, 0.4001], ["As", "4j", 0.5, 0, 0.0986], ["As", "4j", 0.5, 0, 0.3021], ["S", "2d", 0.5, 0, 0.5]], "relaxed_in": "r²SCAN+rVV10", "starting_structure": "a calculated one from the Alexandria database"}, "ground_state": {"method": "r²SCAN+rVV10", "program": "dft", "energy_above_hull_meV_per_atom": 4, "magnetic_order": "none"}, "notes_on_the_results": {"notes": ["The plasma frequency is 3.07 eV along b, 2.96 along a and 2.77 along c, with a root mean square of 2.94. On their own k-mesh, these sums have 0.23 states per eV and atom at the Fermi level.", "The resistivity times λ is 33.8 × 10⁻¹⁶ Ω m² along b, 37.0 along a and 43.1 along c, with a harmonic mean of 37.6."]}, "run_times": {"this_property": ["r²SCAN+rVV10 single point with band energies, 5 runs (10 atoms, 160 k-points): from 12 s (bands at 65 k-points) to 40 s (bands at 320 k-points) on 16 vCPUs (AMD EPYC), summing to 2.2 min.", "BoltzTraP2, band interpolation and Boltzmann transport, 3 runs (10 atoms, 4 bands): from 3 s (65 irreducible k-points) to 4 s (346 irreducible k-points) on 4 vCPUs (Intel Xeon), summing to 10 s.", "Together these used 36 vCPU-minutes."]}}